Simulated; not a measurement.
{"formula": "Sr2YAg5S6", "space_group": "C2/m", "property": "point defect", "of": {"defect": "Cd on Ag's site", "site": ["Ag", "4i", 0.3479, 0, 0.0415]}, "method": {"name": "r²SCAN supercell at one k-point, searched from several starting structures in PBEsol, corrected for its size, and set against HSE06's band edges", "program": "VASP 6.6.1, with our DFT code for the band edges and the permittivity, and pydefect 0.10.1 for the correction"}, "notes": ["Only the nearest neighbours are listed, so longer bonds may be left out.", "The remaining notes are on the crystal's structure and ground state.", "r²SCAN puts Cu's and Ag's filled d levels too high, so such a compound's gap is typically 0.6 to 1.1 eV too narrow, and can close."], "caution": "Some of these results are doubtful; see the notes after them.", "values": {"host_band_gap_eV": 2.29, "stable_charges": null, "transition_levels": [{"charges": "+1/0", "above_valence_band_eV": null, "below_conduction_band_eV": null}, {"charges": "0/-1", "above_valence_band_eV": null, "below_conduction_band_eV": null}], "formation_energy_with_fermi_level_at_valence_band_top_eV": {"+1": -0.38, "0": null, "-1": 3.7}, "formation_energy_with_fermi_level_in_mid_gap_eV": null, "growth_for_these_energies": {"favours_the_defect": "most", "chemical_potentials_from_elements_at_0_K_eV": {"Cd": -1.22, "Ag": 0.0}, "in_equilibrium_with": ["elemental Ag", "solid SrS from the Materials Project", "solid SrY₂S₄ from the Materials Project", "solid CdS from the Materials Project"]}, "unpaired_electrons": {"+1": 0, "0": 1, "-1": 0}}, "structure": {"cell": {"a": 13.724, "b": 4.048, "c": 11.226, "beta": 96.6}, "sites": [["Ag", "2a", 0, 0, 0], ["Ag", "4i", 0.0122, 0, 0.2509], ["Ag", "4i", 0.3479, 0, 0.0415], ["Sr", "4i", 0.2568, 0, 0.6953], ["Y", "2d", 0, 0.5, 0.5], ["S", "4i", 0.1289, 0, 0.4504], ["S", "4i", 0.1579, 0, 0.1135], ["S", "4i", 0.3998, 0, 0.271]], "relaxed_in": "r²SCAN", "starting_structure": "a calculated one, made by putting other elements into a structure from the Materials Project or the Crystallography Open Database and relaxing it with the learned potential PET-OMat"}, "ground_state": {"method": "r²SCAN", "program": "our DFT code", "energy_above_hull_meV_per_atom": 0, "magnetic_order": "none"}, "notes_on_the_results": {"notes": ["Charges from +1 to −1 were calculated, in a supercell of 70 atoms whose images lie 11.2 Å apart. There, at one mean-value k-point, away from Γ, VASP relaxed 14 defect structures with PBEsol, and then, with r²SCAN, the best at each charge that the defect held. A relaxation stops, often at its first step in the second functional, once it is predicted to gain under 4 meV more in the first or 8 meV in the second, and that gain is counted. One that runs out of steps may have up to 50 meV left. The size correction (after Kumagai and Oba) uses a static permittivity of 13.9 to 15.1 by axis. Of three sites it is on the one that is lowest at a charge of +1, by 0.04 and 0.51 eV in PBEsol. Its other charges were started only there, and on another site its levels may differ.", "Aligned by the mean electrostatic potential, HSE06's valence-band top lies 0.48 eV below r²SCAN's, and its conduction-band bottom 0.14 eV above r²SCAN's, whose gap is 1.67 eV with the supercell's settings. Unless it is said below, a deep level stays put while those edges move, so its depth changes by that edge's shift.", "At a charge of +1, it has 4 S at 2.57 to 2.65 Å, where Ag had 4 S at 2.59 to 2.82 Å and 2 Ag at 2.98 Å (of which 2 Ag are now 3.19 Å away). At a charge of −1, it has 3 S at 2.77 to 3.04 Å and 5 Ag at 2.81 to 3.20 Å, where Ag had 4 S at 2.59 to 2.82 Å and 2 Ag at 2.98 Å (of which 1 S is now 3.64 Å away), and lies 0.9 Å off the site. At a charge of 0 the defect has the localised electron. 28% of its orbital is on one Cd, with 28% in all on three S and 14% in all on two Ag nearby. The Cd's 4 bonds to S, of 2.57 to 2.65 Å, lengthen by between 0.17 and 0.25 Å. The Cd moves 0.34 Å relative to those neighbours.", "The following capture's numbers are only for information, and aren't settled, since the energy of one of its two charges isn't. At a charge of 0 the defect can capture a hole from the valence-band top, which frees 1.95 eV. The atoms then move, by 5.6 amu^½ Å in mass-weighted distance, and give 0.62 eV to phonons, so the emission peaks at 1.33 eV. Of that relaxation, 0.14 eV is the correction for the cell's size, mostly for the ions' polarisation beyond it. The motion and its forces are only those within the cell. By the forces that set off that motion, the phonons' mean energy is 24 meV, and so the Huang–Rhys factor is 26. That makes the band 0.29 eV wide at half its height in the cold, and 0.44 eV at 300 K. The two states' parabolas cross 0.71 eV up, which is the classical barrier to capture without light. Any error in HSE06's gap passes into these energies.", "At a charge of 0 the electron is loosely trapped. In our tests such ones came out up to 1.1 eV deeper than in HSE06, so that charge's energy and levels aren't settled. That charge may be the lowest in mid-gap, so the energy there isn't settled.", "These numbers aren't settled, and are only for information. The charges that came out stable are +1, 0 and −1. With the Fermi level at the valence-band top, the formation energy came out at 1.57 eV at a charge of 0. A localised carrier's energy is from an orbital of the distorted cell without it, and moves with its band edge from r²SCAN to HSE06. Counted from the valence-band top, the runs put the level (+1/0) at 1.96 eV and the level (0/−1) at 2.13 eV. In mid-gap the formation energy came out at 0.76 eV.", "With the Fermi level less than 0.38 eV above the valence-band top its energy is below zero, so it would form until it had pushed the Fermi level back."], "on_the_method": {"known_error": "Twenty donors' levels were 0.15 eV from measured ones on average, but the seven deeper than 0.1 eV were 0.4 off and the worst 1.4; formation energies were 0.5 eV off for Schottky and Frenkel pairs, nearly all in halides, and a like calculation of neutral oxygen vacancies was 0.8 eV off."}}, "run_times": {"this_property": ["Our DFT code, r²SCAN single point (14 atoms, 36 k-points): 16 s on 4 vCPUs (Intel Xeon Platinum 8488C).", "Our DFT code, HSE06 single point with band energies (14 atoms, 36 k-points, bands at 2 k-points): 69 s on 16 vCPUs (AMD EPYC).", "Our DFT code, r²SCAN single point with band energies (14 atoms, 96 k-points, bands at 4 k-points): 42 s on 4 vCPUs (Intel Xeon).", "Our DFT code, r²SCAN DFPT Γ-point phonons, permittivity and Born charges with their ground state (14 atoms, 60 k-points, further k-points of its own for the field's response): 82 s on 16 vCPUs (AMD EPYC).", "pydefect, finite-size charge corrections, 19 runs: 2 to 6 s each on 4 vCPUs (AMD EPYC), summing to 50 s.", "Its runs, timed or not, include those on the perfect crystal, and any on an element, but not those behind its hull of competing phases."]}}